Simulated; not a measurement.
{"material": "amorphous Ta₄₈Hf₂₆La₁₅Nb₁₁ oxide", "nominal_atomic_percent": {"Hf": 8.07, "La": 4.66, "Nb": 3.42, "O": 68.94, "Ta": 14.91}, "how_its_cells_were_made": "The learned potential PET-MAD-S 1.6 cooled 6 melts of about 100 atoms (starting temperature 4400 to 4500 K) at 97 to 99 K/ps, with its pressure corrected to DFT's, to 45% of their starting temperature, and then to 300 K in a few ps. VASP, in r²SCAN+rVV10 without spin, then relaxed each glass's atoms and volume at 0 K. Springs kept the hot anions from pairing. So fast a quench leaves more disorder than a real glass has, and the composition may really crystallise or unmix.", "cell": "Number 4 of 6. One cell's values scatter about the glass's.", "atoms_in_the_cell": {"Hf": 8, "La": 5, "Nb": 4, "O": 71, "Ta": 15}, "structure": {"method": "A learned potential's quench, last relaxed in r²SCAN+rVV10 by our DFT code.", "cubic_cell_side_angstrom": 11.365, "positions_angstrom": {"Hf": [[7.43, 10.07, 7.18], [3.31, 0.99, 2.65], [10.66, 0.37, 7.82], [2.84, 9.76, 0.28], [5.9, 8.94, 10.53], [4.1, 9.71, 7.98], [8.89, 0.69, 4.48], [2.6, 6.95, 5.04]], "La": [[7.51, 5.88, 2.43], [3.5, 2.15, 7.93], [7.67, 2.26, 7.19], [9.8, 3.7, 11.36], [8.73, 6.4, 6.65]], "Nb": [[8.73, 7.25, 10.69], [10.49, 9.14, 5.09], [10.9, 5.58, 3.87], [11.24, 3.01, 6.7]], "O": [[3.31, 2.7, 1.41], [7.78, 0.62, 2.59], [11.08, 3.5, 4.75], [7.61, 4.39, 6.25], [1.08, 5.72, 4.99], [11.01, 10.3, 6.4], [3.57, 10.2, 2.26], [11.3, 9.64, 3.32], [3.17, 5.39, 0.41], [6.08, 4.17, 3.79], [8.17, 9.21, 10.19], [2.0, 8.17, 10.57], [6.62, 9.54, 3.57], [8.84, 6.54, 9.06], [10.55, 9.98, 9.1], [8.76, 8.81, 6.5], [6.58, 9.95, 0.86], [6.14, 9.84, 8.72], [4.13, 10.14, 10.14], [1.31, 8.55, 4.98], [8.06, 3.53, 1.88], [5.15, 1.5, 3.17], [1.15, 10.53, 10.61], [5.41, 5.15, 1.36], [0.18, 2.19, 1.02], [3.93, 0.09, 7.29], [4.3, 8.18, 0.55], [0.14, 4.69, 10.01], [9.9, 1.37, 6.08], [6.65, 6.77, 5.08], [3.76, 8.65, 4.37], [8.79, 8.34, 2.02], [5.91, 2.55, 0.84], [2.8, 5.52, 8.67], [6.89, 7.24, 11.18], [6.01, 1.49, 8.72], [4.73, 3.27, 10.04], [11.02, 6.98, 2.49], [7.75, 2.33, 4.49], [9.12, 5.4, 4.18], [9.59, 10.43, 0.89], [9.06, 10.07, 4.1], [4.05, 5.7, 5.77], [3.39, 7.86, 6.89], [11.08, 4.37, 2.34], [5.49, 7.21, 2.84], [7.78, 0.72, 10.84], [10.51, 1.16, 3.36], [5.71, 9.18, 6.29], [2.12, 11.26, 4.04], [7.45, 0.18, 5.94], [2.81, 6.74, 2.97], [0.9, 1.43, 7.18], [9.08, 5.82, 0.51], [5.22, 3.13, 6.4], [2.01, 1.97, 9.86], [2.01, 9.64, 8.22], [10.71, 4.92, 7.21], [4.78, 7.69, 9.18], [10.38, 7.29, 5.14], [1.37, 9.0, 1.61], [0.44, 7.2, 8.37], [2.37, 0.43, 0.9], [10.07, 2.55, 8.1], [8.63, 0.02, 8.37], [10.59, 8.11, 11.14], [1.96, 2.32, 3.48], [7.82, 3.32, 9.87], [10.59, 0.92, 10.12], [1.53, 3.81, 7.37], [5.86, 5.68, 7.54]], "Ta": [[6.77, 2.53, 2.9], [0.81, 5.32, 8.46], [0.22, 2.6, 3.02], [5.65, 8.32, 4.55], [10.76, 8.6, 1.63], [4.29, 3.84, 0.43], [9.15, 10.85, 10.37], [0.82, 8.85, 9.34], [5.82, 4.71, 5.7], [7.84, 10.1, 2.17], [1.02, 1.05, 11.03], [2.08, 9.56, 3.45], [6.53, 2.16, 10.36], [4.21, 6.48, 7.91], [4.09, 6.65, 1.6]]}}, "density": {"method": "The volume that VASP's r²SCAN+rVV10 gave after the learned potential's quench.", "known_error": "It was 4% from the measured density (root mean square) in 45 oxide glasses and dense films.", "g_per_cm3": 7.18}, "thermal_conductivity": {"method": "Calculated by the harmonic theory of Allen and Feldman, in r²SCAN+rVV10 without spin, by our plane-wave PAW DFT code. That relaxed the cell's atoms again at its volume, to 0.003 eV/Å, and found its force constants by perturbation theory, at 500 eV and Γ. They were interpolated to 4×4×4 wavevectors, with the long-ranged forces of the Born charges. A mode's diffusivity sums its couplings to the others by the heat flux, and we gave that sum's delta function a Gaussian's standard deviation of 1 meV, which is four spacings of the lower half of the modes. The modes have Bose–Einstein statistics, and the structure is frozen at every temperature. Anharmonicity, the long free paths of sound waves, any electrons' heat and a film's interfaces are left out.", "known_error": "It usually reads low, and it failed its check on films. For about 55 bulk oxide glasses at room temperature, it gave a median 0.8 of the measured value, and 0.65 to 1.1 for eight in ten. About a quarter of those were measured as diffusivities, which we multiplied by our own heat capacities. For 19 oxide and nitride films the median was 0.8 too, but that range was 0.5 to 1.6, and it predicted the changes between one laboratory's films no better than assuming none. In–Zn and In–Ga–Zn oxides read 0.45 to 0.75, and no oxide of Hf or Zr could be checked. Other temperatures are nearly unchecked, and the cold values can be much lower still, as Si₃N₄'s was at 100 K.", "at_300_k_w_per_m_k": 0.65, "along_x_y_and_z_at_300_k_w_per_m_k": [0.634, 0.681, 0.636], "by_temperature_w_per_m_k": {"100 K": 0.339, "150 K": 0.455, "200 K": 0.541, "250 K": 0.604, "300 K": 0.65, "400 K": 0.711, "500 K": 0.745, "600 K": 0.767}}, "dielectric_response": {"method": "Perturbation theory in r²SCAN+rVV10 by our DFT code, on a shifted 2×2×2 mesh, with the ions' part from the harmonic modes at Γ. One soft mode can dominate that part in a cell.", "known_error": "These weren't themselves checked against measurements. In 356 oxide cells both constants were a median 2% above those of a method in VASP, whose static constant erred by about 25% against measured oxides. That one was 1.6 to 1.8 times too high for five of nine films with much La or Zr, and only 0.4 to 0.6 of the four highest measured constants, those of Nb₂O₅, SrTa₂O₆, LaLuO₃ and a bismuth borate.", "electronic_dielectric_constant": 4.13, "static_dielectric_constant": 18.1, "mean_born_charges_e": {"Hf": 5.12, "La": 4.48, "Nb": 5.54, "O": -2.38, "Ta": 5.57}}, "run_times": ["r²SCAN+rVV10 relaxation, perturbation theory with a field and Allen–Feldman sums in our DFT code (103 atoms): 783 s on 16 vCPUs (AMD EPYC)."]}